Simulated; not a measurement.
{"formula": "Y3Ag3TiSe8", "space_group": "R-3m", "property": "orbital make-up of the electronic states", "method": {"name": "r²SCAN+rVV10, with Löwdin's projections of the states", "program": "our DFT code", "known_error": "In our tests on 61 crystals, our DFT code and VASP agreed within 0.05 eV on a centre and 1 point on a share nine times in ten, but another choice of orbitals often changes a share by 10 to 60% of itself, and typically moves a centre by 0.1 eV, or by 0.3 for an early metal's d and 0.7 for a metal's p."}, "notes": ["Our DFT code projects the states on free atoms' orbitals, made orthogonal by Löwdin's method, and our own script averages over energy, so counts and shares are approximate.", "A shell's centre is the mean energy of the middle 80% of its filled states, over all its element's atoms, and its marks are the means around their 10% and 90% points. Its count includes its share of the bonds, so a formally empty shell has one too.", "The shares of the highest filled and the lowest empty state are means over any states that are degenerate with them. Those within 0.3 eV can differ, since a flatter band nearby can outweigh that state.", "The rest of the states lies in shells that aren't named, such as most elements' outer s, or in no orbital, as between the atoms. Most metals' empty p shells aren't projected on, so their neighbours' counts and shares take in part of that weight.", "The d shell of Y is wide enough to take in part of the neighbours' states, so its weight in the filled states can be too high.", "These states are calculated without spin–orbit coupling, which would split Se 4p.", "The remaining notes are on the crystal's structure and ground state.", "r²SCAN+rVV10 puts Cu's and Ag's filled d levels too high, so such a compound's gap is typically 0.6 to 1.1 eV too narrow, and can close."], "structure": {"cell": {"a": 8.063, "c": 19.621}, "sites": [["Ag", "9d", 0.5, 0, 0.5], ["Y", "9e", 0.5, 0, 0], ["Ti", "3a", 0, 0, 0], ["Se", "6c", 0, 0, 0.2502], ["Se", "18h", 0.1537, 0.8463, 0.0767]], "relaxed_in": "r²SCAN+rVV10", "starting_structure": "a calculated one from the Alexandria database"}, "values": {"filled_shells": {"Ag 4d": {"electrons_per_atom": 9.9, "centre_eV": -3.17, "lower_mark_eV": -4.1, "upper_mark_eV": -1.4}, "Y 4d": {"electrons_per_atom": 1.8, "centre_eV": null, "lower_mark_eV": null, "upper_mark_eV": -0.9}, "Ti 3d": {"electrons_per_atom": 2.5, "centre_eV": -2.72, "lower_mark_eV": null, "upper_mark_eV": -1.1}, "Se 4p": {"electrons_per_atom": 4.7, "centre_eV": -2.61, "lower_mark_eV": -4.3, "upper_mark_eV": -0.7}}, "shares_within_0.3_eV_of_the_valence_band_top_percent": {"Se 4p": 72, "Ag 4d": 19, "Y 4d": 3, "Ti 3d": 2, "the rest": 3}, "shares_within_0.3_eV_of_the_conduction_band_bottom_percent": {"Ti 3d": 78, "Se 4p": 11, "Y 4d": 5, "Ag 4d": 1, "the rest": 5}, "shares_of_the_highest_filled_state_percent": {"Se 4p": 81, "Ag 4d": 17, "the rest": 2}, "shares_of_the_lowest_empty_state_percent": {"Ti 3d": 81, "Se 4p": 5, "Y 4d": 4, "Ag 4d": 1, "the rest": 9}}, "ground_state": {"method": "r²SCAN+rVV10", "program": "our DFT code", "energy_above_hull_meV_per_atom": 77, "magnetic_order": "none"}, "notes_on_the_results": {"notes": ["Part of Y 4d lies far down, among the s bands, which pull its lower mark down to −11.6 eV, and can pull its centre too, which comes out at −3.56 eV, so neither is given as a value.", "Part of Ti 3d lies far down, among the s bands, which pull its lower mark down to −6.3 eV, so that isn't given as a value.", "Energies are from the valence-band top, and states are counted down to −12 eV, or −17 for Y 4d, Ti 3d and Se 4p. A shell may have gaps between its marks, so its centre is a mean and needn't be a level. Weight in a distant band can pull a mark far out, and the centre too."]}, "run_times": {"this_property": ["Our DFT code, r²SCAN+rVV10 single point with density of states (15 atoms, 5×5×5 k-mesh, 9×9×9 k-mesh for the density of states): 36 s on 16 vCPUs (AMD EPYC)."]}}